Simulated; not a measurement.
{"formula": "CaLu2O4", "space_group": "Pnma", "property": "Bader charges", "method": {"name": "r²SCAN, with Bader's analysis of the density", "program": "our DFT code", "known_error": "In our tests on over 100 crystals, our DFT code's and VASP's mean charges of an element differed by 0.01 e in the median, and by about 0.3 e at most, in perchlorates, where our DFT code's match a calculation with all the electrons."}, "notes": ["A Bader charge is not an oxidation state: in a salt it's usually smaller, and in an alloy it also counts how the atoms share the space.", "Our own script averages the atoms' charges, and gives any maximum of the density on a bond between two like atoms of a non-metal or metalloid to those atoms.", "The remaining notes are on the crystal's structure and ground state.", "The gap in r²SCAN is typically 20 to 30% too narrow, by our tests."], "structure": {"cell": {"a": 9.695, "b": 3.285, "c": 11.549}, "sites": [["Ca", "4c", 0.2454, 0.25, 0.1489], ["Lu", "4c", 0.0771, 0.25, 0.8895], ["Lu", "4c", 0.0783, 0.25, 0.3875], ["O", "4c", 0.0783, 0.25, 0.58], ["O", "4c", 0.2868, 0.25, 0.8186], ["O", "4c", 0.3686, 0.25, 0.5216], ["O", "4c", 0.4906, 0.25, 0.2857]], "relaxed_in": "r²SCAN", "starting_structure": "a measured one from the Crystallography Open Database"}, "values": {"mean_charges_e": {"Ca": 1.58, "Lu": 2.15, "O": -1.47}, "mean_basin_volumes_Å3": {"Ca": 11.9, "Lu": 11.7, "O": 14.2}}, "ground_state": {"method": "r²SCAN", "program": "our DFT code", "energy_above_hull_meV_per_atom": 32, "magnetic_order": "none"}, "run_times": {"this_property": ["Our DFT code, r²SCAN single point with Bader charges (28 atoms, 108 k-points): 21 s on 16 vCPUs (Intel Xeon)."]}}